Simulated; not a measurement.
{"formula": "La4RhPt", "space_group": "C2/c", "property": "plasma frequency and Fermi velocity", "method": {"name": "r²SCAN", "program": "The DFT code and BoltzTraP2 26.3.1", "known_error": "In our tests on 28 metals, its plasma frequencies missed the measured ones by 13% in the median and were mostly too high, most of all in the magnets Fe and FeSn, at 1.7 and 2.6 times the measured."}, "notes": ["BoltzTraP2 interpolated the bands from 3274 irreducible k-points. The sums over the Fermi surface are at 300 K, without spin–orbit coupling. The plasma frequency is Drude's, unscreened. All electrons are taken to have one mean free path λ, which isn't calculated. Correlations that make electrons heavier are left out."], "values": {"plasma_frequency_eV": 2.71, "rms_fermi_velocity_1e5_m_per_s": 3.03, "resistivity_times_mean_free_path_1e-16_ohm_m2": 21.6, "lowest_plasma_frequency_eV": 2.32, "highest_plasma_frequency_eV": 2.97, "resistivity_times_mean_free_path_along_best_axis_1e-16_ohm_m2": 17.9, "resistivity_times_mean_free_path_along_worst_axis_1e-16_ohm_m2": 30.2}, "structure": {"cell": {"a": 8.617, "b": 15.103, "c": 7.251, "beta": 126.23}, "sites": [["La", "8f", 0.225, 0.2134, 0.2254], ["La", "8f", 0.2483, 0.0375, 0.7523], ["Rh", "4e", 0, 0.0949, 0.25], ["Pt", "4e", 0, 0.5974, 0.25]], "relaxed_in": "r²SCAN", "starting_structure": "a calculated one from the Alexandria database"}, "ground_state": {"method": "r²SCAN", "program": "dft", "energy_above_hull_meV_per_atom": 52, "magnetic_order": "none"}, "notes_on_the_results": {"notes": ["The plasma frequency is 2.97 eV at 8° from [101], 2.79 at 4° from [10−1] and 2.32 along b, with a root mean square of 2.71. On their own k-mesh, these sums have 0.97 states per eV and atom at the Fermi level.", "The resistivity times λ is 17.9 × 10⁻¹⁶ Ω m² at 18° from the normal to the ab plane, 20.0 at 18° from a and 30.2 along b, with a harmonic mean of 21.6."]}, "run_times": {"this_property": ["r²SCAN single point with band energies, 12 runs (12 atoms, 128 k-points): from 25 s (bands at 62 k-points) to 1.9 min (bands at 1,092 k-points) on 16 vCPUs, summing to 12 min.", "BoltzTraP2, band interpolation and Boltzmann transport, 4 runs (12 atoms, 9 bands): from 3 s (62 irreducible k-points) to 8 s (1,264 irreducible k-points) on 4 vCPUs (AMD EPYC), summing to 19 s.", "BoltzTraP2, band interpolation and Boltzmann transport (12 atoms, 9 bands, 3,274 irreducible k-points): 30 s on 32 vCPUs (Intel Xeon).", "Together these used 3.5 vCPU-hours."]}}